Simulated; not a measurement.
{"formula": "K2NbTe3O12", "space_group": "R-3m", "property": "relaxed structure and formation energy", "method": {"name": "r²SCAN", "program": "our DFT code", "known_error": "On oxides and halides in our tests, it missed measured formation enthalpies by 0.07 eV per atom and volumes by 1% on average. Its competing phases and elements may have used any of our builds. Put on one zero, their energies agreed within 0.13 meV per atom in nine of ten, but about one magnetic run in fifty ended in another state."}, "notes": ["A learned potential took the relaxation's first steps, and DFT finished it. No distortion of lower symmetry was looked for, except any that an order of spins or orbitals brings, so the crystal may be unstable against one.", "The values with spin–orbit coupling rest on a further run, with no atom moved. All the others leave it out. In our tests on six compounds, our DFT code and VASP differed by 0.01 eV per atom on average in the coupling's effect on the formation energy.", "The hull is built from a list of measured and predicted phases of these elements, in the same method. Most of those were relaxed by a learned potential and then loosely by DFT, which in a few left the potential's cell as it was.", "In our tests the cohesive energies of 22 transition metals missed by 0.4 eV per atom on average, and a compound carries its elements' errors in proportion.", "The states at the Fermi level are averaged over about 0.1 eV.", "A label such as O1 counts that element's sites, in the structure's order.", "The formation energy is relative to bcc K, bcc Nb, trigonal Te and O₂ molecules.", "Our list of phases has no other structure of this formula, so none was compared."], "caution": "Some of these results are doubtful; see the notes after them.", "structure": {"cell": {"a": 7.274, "c": 17.845}, "sites": [["K", "6c", 0, 0, 0.3726], ["Nb", "3a", 0, 0, 0], ["Te", "9d", 0.5, 0, 0.5], ["O", "18h", 0.1306, 0.8694, 0.9382], ["O", "18h", 0.1307, 0.8693, 0.1898]], "relaxed_in": "r²SCAN", "before_relaxation": {"source": "a calculated one from the Alexandria database", "space_group": "R-3m", "cell": {"a": 7.364, "c": 18.111}, "sites": [["K", "6c", 0, 0, 0.3742], ["Nb", "3a", 0, 0, 0], ["Te", "9d", 0.5, 0, 0.5], ["O", "18h", 0.1307, 0.8693, 0.9382], ["O", "18h", 0.1319, 0.8681, 0.1904]]}}, "values": {"formation_energy_eV_per_atom": -1.626, "energy_above_hull_meV_per_atom": 25, "cohesive_energy_eV_per_atom": 4.35, "band_gap_eV": 0.0, "states_at_fermi_level_per_eV_per_atom": 0.17, "unenhanced_sommerfeld_coefficient_mJ_per_K2_per_mol_of_atoms": 0.4, "density_g_per_cm3": 4.54, "volume_Å3_per_atom": 15.14, "magnetic_order": "none", "formation_energy_with_spin_orbit_eV_per_atom": -1.614, "band_gap_with_spin_orbit_eV": 0.0, "states_at_fermi_level_with_spin_orbit_per_eV_per_atom": 0.17, "dimensions_of_bonding": 3, "is_polar": false, "nearest_neighbours_Å": {"Te–O": 1.93, "Nb–O": 1.98, "K–O": 3.13}, "neighbours": {"K": "6 O (3 at 3.13 and 3 at 3.16 Å) [KO₆ octahedron; 12 more O at 3.65 to 3.71 Å]", "Nb": "6 O at 1.98 Å [NbO₆ octahedron]", "Te": "6 O (2 at 1.93 and 4 at 1.96 Å) [TeO₆ octahedron, angles 86 to 94°]", "O1": "1 Te at 1.93 Å, 1 Nb at 1.98 Å (Te–O–Nb 138°) and 1 K at 3.13 Å", "O2": "2 Te at 1.96 Å (136° apart) and 1 K at 3.16 Å"}, "lowest_mixture_of_other_formulas": [{"formula": "KTe2O6", "space_group": "C2/m", "share_of_atoms": 0.5, "formation_energy_eV_per_atom": -1.263, "structure_is_from": "the Materials Project"}, {"formula": "KNbTeO6", "space_group": "Ima2", "share_of_atoms": 0.5, "formation_energy_eV_per_atom": -2.04, "structure_is_by_analogy": true}], "energy_above_that_mixture_meV_per_atom": 25}, "notes_on_the_results": {"notes": ["Through its 6 O, Nb shares corners with 6 Te. Through its 6 O, Te shares corners with 2 Nb and 4 Te (Te–O–Te 136°). That count leaves out K.", "The relaxed crystal is itself among the listed phases, one from Alexandria.", "No lower state came from starting with parallel spins.", "Its Fermi level lies about 1.0 eV above a gap of about 1.9 eV, with 1 electron between them for every 18 atoms.", "By the formula's charges, its Te has a partly filled s shell, so in the real crystal those ions may split into two valences and open a gap. In our tests BaBiO₃, SrBiO₃ and BiO₂ were metals with one Bi site, but had gaps in lower forms with two."]}, "run_times": {"relaxation_and_ground_state": ["The learned potential PET-MAD, first guess at the structure, which DFT may not use (18 atoms): 11 s on 4 vCPUs (AMD EPYC).", "Our DFT code, r²SCAN single point, 4 runs (18 atoms): from 13 s (5×5×5 k-mesh, light settings) to 25 s (5×5×5 k-mesh, spin-polarised, light settings) on 4 vCPUs (Intel Xeon), summing to 80 s.", "Our DFT code, r²SCAN single point (18 atoms, 7×7×7 k-mesh): 7 s on 16 vCPUs (Intel Xeon).", "Our DFT code, r²SCAN relaxation (18 atoms, 5×5×5 k-mesh, 7 steps): 13 s on 16 vCPUs (Intel Xeon).", "Our DFT code, r²SCAN single point with band energies (18 atoms, 6×6×6 k-mesh, bands at 101 k-points): 13 s on 16 vCPUs (Intel Xeon).", "Our DFT code, r²SCAN single point with density of states (18 atoms, 4×4×4 k-mesh, 8×8×8 k-mesh for the density of states): 5 s on 16 vCPUs (AMD EPYC).", "Our DFT code, r²SCAN+SOC single point with density of states (18 atoms, 4×4×4 k-mesh, 8×8×8 k-mesh for the density of states): 38 s on 16 vCPUs (Intel Xeon).", "Together these used 26 vCPU-minutes."]}}